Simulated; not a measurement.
{"material": "amorphous Sc₀.₅Ta₀.₅O₁.₇₁N₀.₁₉ on 4H-SiC", "family": "amorphous insulators on GaN and silicon carbide", "design": {"channel": "4H-SiC", "host": "Sc", "guest": "Ta", "share": 0.5, "nitrogen": 0.1}, "what": "one cell of amorphous Sc₀.₅Ta₀.₅O₁.₇₁N₀.₁₉", "formula": "Sc17Ta17N6O59", "method": "Quenched from the melt with the learned potential PET-MAD, which also gave the vibrations, and relaxed with its cell in r²SCAN (our DFT code). The gap with vibrations is from one snapshot, so its difference from the gap at rest is noisy. A gap is at Γ. It passes over one filled level for every 20 anions, and up to as many empty ones that are spread over fewer than ten atoms. The optical permittivity is from r²SCAN in VASP.", "check_against_measurements": {"summary": "Barriers for holes were compared with 18 photoemission values from three groups, mostly of simple oxides on GaN. A change of insulator within one group's values was 0.63 eV off, against 1.03 eV for predicting no change, but among the metal oxides alone it was hardly better than predicting no change. Barriers for electrons failed the same check (1.6 eV off, no better than no change), and oxynitrides, the interface's own dipole and the other properties are unchecked.", "properties": {"barrier for holes": {"bar": "missed, with an error in a change of 0.63 eV, where 0.5 was allowed and predicting no change gives 1.03", "least_change_taken_as_resolved": "0.65 eV"}}, "failed": {"barrier for electrons": "an error in a change of 1.63 eV, against a bar of 0.50 and 1.60 for predicting no change"}}, "known_limit": "Against 12 measured cases on GaN and SiC, ten of this method's conduction edges were within about 0.8 eV, as often high as low. MgO's was about 3 eV too low, and that of an oxide of Al and Ti 1.5 eV too high. So a change in the barrier for electrons between insulators was no better than predicting none.", "caveats": ["By our own rule, a cell is partly crystallised if its cations' strongest Bragg peak is over half a perfect crystal's. Glassy ones have 0.15 to 0.4 of it, and some lie between.", "The hybrid's gaps of these glasses can miss those of real films by about 2 eV either way. Silica's is 9.9 eV against a measured 8.9 (Afanas'ev and Stesmans, 2000), and MgO's barriers on GaN are 2.3 eV for holes and 0.1 for electrons, against a measured 1.2 and 2.8 (Supardan and colleagues, 2019)."], "quench_ps": 13.8, "partly_crystallised": false, "density_g_cm3": 6.116, "optical_permittivity_zz": 4.491, "gap_ev": {"r2scan": 3.771, "hse06": 4.727, "dielectric_dependent_pbe0": 5.26, "dielectric_dependent_pbe0_with_vibrations": 4.856}, "cations": {"Sc": {"anions_around": 6.0, "median_bond_angstrom": 2.112}, "Ta": {"anions_around": 5.588, "median_bond_angstrom": 1.965}}, "largest_force_left_ev_angstrom": 0.031, "structure_from_learned_potential": {"lattice_angstrom": [[11.06, 0.0, 0.0], [0.0, 11.06, 0.0], [0.0, 0.0, 11.06]], "sites_fractional": [["O", 0.9298, 0.1086, 0.8829], ["Sc", 0.0514, 0.3549, 0.0722], ["Sc", 0.3324, 0.0101, 0.3853], ["Sc", 0.6557, 0.4673, 0.8234], ["O", 0.7386, 0.4922, 0.2484], ["O", 0.0452, 0.1644, 0.5325], ["O", 0.1231, 0.0206, 0.7577], ["Sc", 0.0563, 0.7441, 0.3581], ["Sc", 0.5459, 0.5088, 0.5867], ["Ta", 0.5827, 0.4947, 0.3109], ["O", 0.6432, 0.609, 0.4557], ["O", 0.2411, 0.7314, 0.0674], ["Sc", 0.3201, 0.7417, 0.2395], ["Ta", 0.3877, 0.681, 0.7496], ["O", 0.1722, 0.72, 0.5079], ["O", 0.0168, 0.0763, 0.3222], ["O", 0.5461, 0.5876, 0.7591], ["O", 0.6473, 0.886, 0.9977], ["Ta", 0.1035, 0.2276, 0.3823], ["N", 0.1007, 0.9288, 0.9947], ["Ta", 0.9282, 0.0299, 0.4819], ["Sc", 0.7947, 0.1366, 0.7509], ["O", 0.9019, 0.037, 0.6498], ["O", 0.6435, 0.402, 0.0022], ["N", 0.2941, 0.5416, 0.7899], ["O", 0.2834, 0.1989, 0.7518], ["O", 0.5833, 0.3839, 0.437], ["O", 0.6982, 0.6683, 0.0788], ["O", 0.6799, 0.1683, 0.6086], ["Sc", 0.1216, 0.5021, 0.853], ["N", 0.0038, 0.5634, 0.7121], ["O", 0.0251, 0.8096, 0.7423], ["Ta", 0.5496, 0.7415, 0.0205], ["O", 0.5147, 0.0413, 0.4421], ["O", 0.6865, 0.1508, 0.168], ["O", 0.0244, 0.6396, 0.9392], ["O", 0.8882, 0.0158, 0.1071], ["Sc", 0.3084, 0.0171, 0.7416], ["O", 0.3922, 0.034, 0.9271], ["O", 0.8726, 0.8262, 0.9108], ["N", 0.9878, 0.7927, 0.1733], ["O", 0.9572, 0.507, 0.1595], ["Ta", 0.9018, 0.6782, 0.8037], ["O", 0.1675, 0.4917, 0.0426], ["O", 0.1515, 0.371, 0.6841], ["O", 0.0862, 0.3215, 0.8981], ["Sc", 0.6262, 0.0251, 0.286], ["O", 0.4044, 0.3921, 0.5933], ["O", 0.6882, 0.1346, 0.9128], ["Sc", 0.5707, 0.9775, 0.8612], ["O", 0.4785, 0.7894, 0.8649], ["N", 0.0667, 0.4027, 0.4462], ["Ta", 0.3288, 0.3668, 0.7334], ["O", 0.1845, 0.1052, 0.1229], ["O", 0.6714, 0.4054, 0.6641], ["O", 0.2426, 0.9738, 0.5517], ["O", 0.4602, 0.8044, 0.1376], ["O", 0.8038, 0.5536, 0.8883], ["O", 0.8655, 0.3077, 0.0479], ["Sc", 0.0792, 0.2051, 0.758], ["O", 0.6998, 0.8746, 0.247], ["O", 0.4647, 0.6218, 0.3082], ["O", 0.912, 0.2927, 0.6899], ["O", 0.8498, 0.471, 0.516], ["O", 0.6562, 0.8424, 0.5198], ["Ta", 0.0616, 0.9543, 0.1618], ["Ta", 0.1362, 0.8461, 0.603], ["Ta", 0.3437, 0.1086, 0.076], ["Ta", 1.0, 0.9451, 0.8661], ["O", 0.9187, 0.6287, 0.3786], ["Sc", 0.7361, 0.3156, 0.5152], ["Ta", 0.1044, 0.6489, 0.0989], ["O", 0.261, 0.1843, 0.374], ["Sc", 0.7935, 0.5025, 0.0718], ["O", 0.045, 0.3092, 0.2414], ["Sc", 0.5154, 0.7482, 0.4442], ["O", 0.4631, 0.5771, 0.0117], ["Sc", 0.8009, 0.8339, 0.1093], ["O", 0.4806, 0.9969, 0.6846], ["O", 0.4645, 0.3673, 0.8504], ["Ta", 0.4763, 0.4098, 0.0251], ["N", 0.9853, 0.8683, 0.4909], ["O", 0.2753, 0.8149, 0.7287], ["O", 0.3653, 0.2732, 0.0484], ["O", 0.7635, 0.0403, 0.4324], ["O", 0.188, 0.8978, 0.2721], ["O", 0.429, 0.6678, 0.5835], ["Ta", 0.621, 0.005, 0.5778], ["O", 0.1668, 0.6333, 0.2644], ["O", 0.4336, 0.0562, 0.2071], ["O", 0.7948, 0.6955, 0.675], ["Ta", 0.9921, 0.4261, 0.6107], ["Ta", 0.7968, 0.1526, 0.0454], ["Sc", 0.7958, 0.7034, 0.5004], ["O", 0.3904, 0.8426, 0.3727], ["O", 0.8416, 0.3033, 0.3667], ["O", 0.6984, 0.9735, 0.7369], ["O", 0.4985, 0.4012, 0.1966], ["Ta", 0.931, 0.4464, 0.3391]]}, "structure_after_r2scan": {"lattice_angstrom": [[10.911, -0.3, -0.07], [-0.3, 10.773, -0.125], [-0.07, -0.125, 11.255]], "sites_fractional": [["O", 0.9182, 0.0875, 0.9031], ["Sc", 0.0718, 0.3065, 0.0664], ["Sc", 0.3215, 0.0163, 0.3926], ["Sc", 0.6408, 0.4534, 0.8228], ["O", 0.7287, 0.4846, 0.2389], ["O", 0.0677, 0.1848, 0.5317], ["O", 0.1393, 0.0236, 0.7853], ["Sc", 0.0626, 0.7538, 0.3589], ["Sc", 0.5631, 0.5197, 0.5837], ["Ta", 0.5795, 0.4837, 0.3107], ["O", 0.6476, 0.6137, 0.4444], ["O", 0.2433, 0.7241, 0.0715], ["Sc", 0.3337, 0.7251, 0.229], ["Ta", 0.3944, 0.685, 0.7415], ["O", 0.1629, 0.7125, 0.5144], ["O", 0.0114, 0.087, 0.3343], ["O", 0.5477, 0.589, 0.7581], ["O", 0.6601, 0.8888, 0.9948], ["Ta", 0.1113, 0.2469, 0.3745], ["N", 0.1376, 0.9592, 0.0186], ["Ta", 0.9457, 0.0401, 0.4995], ["Sc", 0.8012, 0.1335, 0.7544], ["O", 0.9438, 0.0574, 0.6701], ["O", 0.6317, 0.3874, 0.0036], ["N", 0.2947, 0.5477, 0.7903], ["O", 0.2862, 0.2016, 0.7226], ["O", 0.5892, 0.3784, 0.4374], ["O", 0.6995, 0.6644, 0.0723], ["O", 0.6661, 0.1765, 0.6309], ["Sc", 0.1206, 0.4923, 0.8583], ["N", 0.0065, 0.5649, 0.721], ["O", 0.0274, 0.8145, 0.7559], ["Ta", 0.5544, 0.7372, 0.0162], ["O", 0.5219, 0.0443, 0.4286], ["O", 0.6622, 0.116, 0.1538], ["O", 0.0261, 0.633, 0.9442], ["O", 0.8896, 0.0152, 0.1207], ["Sc", 0.3193, 0.0212, 0.7391], ["O", 0.3898, 0.0323, 0.9131], ["O", 0.8896, 0.8211, 0.9265], ["N", 0.995, 0.8, 0.1734], ["O", 0.9478, 0.5244, 0.1656], ["Ta", 0.8999, 0.6717, 0.8081], ["O", 0.16, 0.476, 0.0472], ["O", 0.1521, 0.3782, 0.6834], ["O", 0.0815, 0.3042, 0.8865], ["Sc", 0.5645, 0.9767, 0.2434], ["O", 0.4075, 0.4086, 0.5861], ["O", 0.6857, 0.136, 0.9039], ["Sc", 0.5796, 0.9727, 0.8518], ["O", 0.4822, 0.7894, 0.8661], ["N", 0.0725, 0.418, 0.4468], ["Ta", 0.332, 0.3764, 0.7222], ["O", 0.1492, 0.1517, 0.1363], ["O", 0.6773, 0.4129, 0.6624], ["O", 0.2344, 0.9752, 0.5552], ["O", 0.4771, 0.8156, 0.135], ["O", 0.7974, 0.5441, 0.8886], ["O", 0.8652, 0.2942, 0.0588], ["Sc", 0.0867, 0.1977, 0.7301], ["O", 0.6955, 0.8652, 0.2539], ["O", 0.4636, 0.6151, 0.3023], ["O", 0.9043, 0.2941, 0.6734], ["O", 0.8548, 0.4796, 0.5152], ["O", 0.6645, 0.8484, 0.5137], ["Ta", 0.058, 0.9711, 0.1814], ["Ta", 0.1325, 0.8387, 0.6134], ["Ta", 0.2969, 0.0855, 0.0497], ["Ta", 0.0182, 0.9469, 0.8895], ["O", 0.9155, 0.6396, 0.3756], ["Sc", 0.7409, 0.3081, 0.5209], ["Ta", 0.0983, 0.6359, 0.1025], ["O", 0.2681, 0.1963, 0.3741], ["Sc", 0.7934, 0.4897, 0.0687], ["O", 0.0432, 0.3351, 0.2439], ["Sc", 0.5213, 0.7495, 0.4343], ["O", 0.4581, 0.5708, 0.0195], ["Sc", 0.8047, 0.8285, 0.1202], ["O", 0.4848, 0.9844, 0.6766], ["O", 0.4588, 0.367, 0.8467], ["Ta", 0.4631, 0.3958, 0.0276], ["N", 0.9785, 0.8664, 0.5031], ["O", 0.2779, 0.8165, 0.726], ["O", 0.3378, 0.2591, 0.0267], ["O", 0.7828, 0.068, 0.476], ["O", 0.1771, 0.9205, 0.2974], ["O", 0.4399, 0.6762, 0.5779], ["Ta", 0.6201, 0.0121, 0.5683], ["O", 0.167, 0.6375, 0.2681], ["O", 0.3846, 0.0443, 0.18], ["O", 0.7975, 0.6955, 0.6781], ["Ta", 0.9946, 0.4324, 0.6069], ["Ta", 0.7854, 0.1366, 0.0462], ["Sc", 0.8062, 0.7174, 0.5041], ["O", 0.4037, 0.8528, 0.3496], ["O", 0.8365, 0.3089, 0.3636], ["O", 0.7081, 0.9702, 0.727], ["O", 0.4832, 0.3868, 0.1953], ["Ta", 0.9317, 0.4546, 0.3377]]}, "run_times": ["r²SCAN and HSE06 on the channel's crystal in our DFT code (8 atoms): 8 s on 16 vCPUs (Intel Xeon).", "melt, quench and vibrations of the glass with PET-MAD, 6 runs (99 atoms): 1,818 to 2,136 s each on 4 vCPUs (AMD EPYC).", "r²SCAN relaxation of the glass in our DFT code, 6 runs (99 atoms): 211 to 496 s each on 16 vCPUs (Intel Xeon).", "levels of the glass in our DFT code, once with HSE06 and twice with dielectric-dependent PBE0, 6 runs (99 atoms): 332 to 553 s each on 16 vCPUs (Intel Xeon).", "melt and quench of the insulator on the channel with PET-MAD, 10 runs (278 atoms): 973 to 2,416 s each on 16 vCPUs (AMD EPYC, Intel Xeon).", "r²SCAN relaxation of the stack in our DFT code, 10 runs (374 atoms): 226 to 627 s each on 16 vCPUs (Intel Xeon)."]}